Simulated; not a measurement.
{"series": "Rh(MeCp)* (MeCp is methylcyclopentadienyl, C6H7), on the clean faces of conductors", "what_changes": "the face", "about": "These values are gathered from the members' own records, and the series may have further members that aren't given here. A pair of members is compared in the methods that have both. The methods disagree on it if two put it in opposite orders, each by more than any stated margin, and it's otherwise too close to tell if one is within that margin. Signs are counted likewise. A percentage is null where the mean size is within the margin. Agreement between methods doesn't show that they're right.", "quantities": [{"quantity": "the energy of Rh(solid) + 6 CH4(g) → Rh(MeCp)* + 8.5 H2(g), in eV", "methods_and_checks": ["Plane-wave PAW DFT. rev-vdW-DF2 made the structures and vibrations, from starts that learned potentials proposed, and r²SCAN+rVV10, optB88-vdW and RPBE are single points on those structures. optB88-vdW is close kin to rev-vdW-DF2, so their agreement shows little, and RPBE has no dispersion, so it binds large fragments too weakly. A star marks what is adsorbed. Each fragment is alone in its cell on a clean face, where a film that grows is crowded and rough. Energies are electronic, with no zero-point energy unless they say so. Against 9 binding energies of H, O and small molecules on Ru, Rh and Ir, derived from measurements, the mean absolute error was 0.33 eV (29% of the mean size) in rev-vdW-DF2, 0.49 (43%) in r²SCAN+rVV10, 0.33 (29%) in optB88-vdW and 0.29 (25%) in RPBE. In rev-vdW-DF2, all of them were too strong. RPBE's error is mostly that of NH₃ and two alkanes, which it binds too weakly or not at all. In rev-vdW-DF2, 7 differences between them of over 0.2 eV (0.61 on average) were 25% off, and 100% had the right sign. So rev-vdW-DF2 missed our pass mark (0.2 eV and 25%, with differences under 50% off and 85% right in sign). Trends between faces are barely tested. No measured case had a halogen, a precursor or a large ligand, or was on Mo or a compound. In all 26 whole reactions that were checked against tabulated enthalpies (of metal halides, carbonyls and RuO₄), all four methods put the way from the gaseous precursor to the film too far uphill, by a mean 1.6 to 1.9 eV a molecule (47% to 57% of the mean size). Their spread doesn't show this error, and how it's shared among the steps is unknown."], "members": [{"member": "Rh(100)", "note": "It has a ligand that touches its Rh only by another atom than the usual C, which is 3.08 Å away. It has a ring that lies on the slab, and holds its Rh by only one carbon, so it's well on the way to splitting.", "rev-vdW-DF2": 4.58, "r²SCAN+rVV10": 4.99, "optB88-vdW": 4.63, "RPBE": 6.87}, {"member": "Rh(111)", "rev-vdW-DF2": 5.42, "r²SCAN+rVV10": 6.02, "optB88-vdW": 5.36, "RPBE": 6.88}, {"member": "Rh(211)", "note": "It has a ring that lies on the slab, and holds its Rh by only one carbon, so it's well on the way to splitting.", "rev-vdW-DF2": 4.17, "r²SCAN+rVV10": 4.65, "optB88-vdW": 4.22, "RPBE": 6.19}], "agreement": {"margin": 0.05, "all methods but RPBE": {"on_each_member's_sign": {"agree": 3, "disagree": 0}, "on_each_pair's_order": {"agree": 3, "disagree": 0}}, "all methods": {"on_each_member's_sign": {"agree": 3, "disagree": 0}, "on_each_pair's_order": {"agree": 2, "disagree": 0, "too_close_to_tell": 1}}, "r²SCAN+rVV10 against rev-vdW-DF2": {"on_each_member's_sign": {"agree": 3, "disagree": 0}, "on_each_pair's_order": {"agree": 3, "disagree": 0}, "mean_difference": 0.497, "mean_absolute_difference_as_percent_of_the_mean_size": 10.5, "mean_absolute_difference_in_changes_between_members_as_percent_of_their_mean_size": 15.2}, "optB88-vdW against rev-vdW-DF2": {"on_each_member's_sign": {"agree": 3, "disagree": 0}, "on_each_pair's_order": {"agree": 3, "disagree": 0}, "mean_difference": 0.0133, "mean_absolute_difference_as_percent_of_the_mean_size": 1.1, "mean_absolute_difference_in_changes_between_members_as_percent_of_their_mean_size": 8.8}, "RPBE against rev-vdW-DF2": {"on_each_member's_sign": {"agree": 3, "disagree": 0}, "on_each_pair's_order": {"agree": 2, "disagree": 0, "too_close_to_tell": 1}, "mean_difference": 1.92, "mean_absolute_difference_as_percent_of_the_mean_size": 40.7, "mean_absolute_difference_in_changes_between_members_as_percent_of_their_mean_size": 66.4}}}]}